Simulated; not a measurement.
{"formula": "Ti2Ni2Pt2ZnAl", "space_group": "P-4m2", "property": "orbital make-up of the electronic states", "method": {"name": "r²SCAN, with Löwdin's projections of the states", "program": "our DFT code", "known_error": "In our tests on 61 crystals, our DFT code and VASP agreed within 0.05 eV on a centre and 1 point on a share nine times in ten, but another choice of orbitals often changes a share by 10 to 60% of itself, and typically moves a centre by 0.1 eV, or by 0.3 for an early metal's d and 0.7 for a metal's p."}, "notes": ["Our DFT code projects the states on free atoms' orbitals, made orthogonal by Löwdin's method, and our own script averages over energy, so counts and shares are approximate.", "A shell's centre is the mean energy of the middle 80% of its filled states, over all its element's atoms, and its marks are the means around their 10% and 90% points. Its count includes its share of the bonds, so a formally empty shell has one too.", "In our tests against measurement (in arXiv:1505.05245 and arXiv:2007.11150), r²SCAN put the d states of Zn and Cd 1.6 to 3.2 eV too high.", "Energies are from the Fermi level, and states are counted down to −12 eV, or −17 for Ti 3d, Zn 3d and Al 3p. A shell may have gaps between its marks, so its centre is a mean and needn't be a level. Weight in a distant band can pull a mark far out, and the centre too.", "Densities of states are of both spins, and are converged to about 5%, except beside narrow peaks and in dips. Those at the Fermi level are averaged over about 0.1 eV, so beside a steep edge they take in its tail.", "The rest of the states lies in shells that aren't named, such as most elements' outer s, or in no orbital, as between the atoms. Most metals' empty p shells aren't projected on, so their neighbours' counts and shares take in part of that weight.", "These states are calculated without spin–orbit coupling, which would split Pt 5d."], "values": {"filled_shells": {"Ti 3d": {"electrons_per_atom": 2.9, "centre_eV": -2.78, "lower_mark_eV": -5.8, "upper_mark_eV": -0.4}, "Ni 3d": {"electrons_per_atom": 8.9, "centre_eV": -1.98, "lower_mark_eV": -3.3, "upper_mark_eV": -0.8}, "Pt 5d": {"electrons_per_atom": 9.0, "centre_eV": -4.52, "lower_mark_eV": -6.1, "upper_mark_eV": -2.5}, "Zn 3d": {"electrons_per_atom": 10.0, "centre_eV": -7.51, "lower_mark_eV": -7.7, "upper_mark_eV": -6.6}, "Al 3p": {"electrons_per_atom": 2.6, "centre_eV": -4.07, "lower_mark_eV": -6.9, "upper_mark_eV": -0.9}}, "states_at_the_fermi_level_per_eV_per_atom": 0.7, "mean_states_per_eV_per_atom_in_ranges_from_the_fermi_level": {"−1.5 to 0 eV": 0.54, "−0.3 to 0 eV": 0.7, "0 to 0.3 eV": 0.78, "0 to 1.5 eV": 0.89}, "shares_at_the_fermi_level_percent": {"Ti 3d": 38, "Ni 3d": 32, "Pt 5d": 11, "Al 3p": 6, "the rest": 13}, "states_at_the_fermi_level_per_eV_per_atom_of_its_element": {"Ti 3d": 1.06, "Ni 3d": 0.89, "Pt 5d": 0.3, "Zn 3d": 0.008, "Al 3p": 0.34}}, "structure": {"cell": {"a": 4.278, "c": 6.033}, "sites": [["Ti", "1a", 0, 0, 0], ["Ti", "1c", 0.5, 0.5, 0.5], ["Ni", "2g", 0, 0.5, 0.2472], ["Pt", "2g", 0, 0.5, 0.7428], ["Zn", "1b", 0.5, 0.5, 0], ["Al", "1d", 0, 0, 0.5]], "relaxed_in": "r²SCAN", "starting_structure": "a calculated one from the Open Quantum Materials Database"}, "ground_state": {"method": "r²SCAN", "program": "our DFT code", "energy_above_hull_meV_per_atom": 30, "magnetic_order": "none"}, "notes_on_the_results": {"notes": ["Within 1.5 eV of the Fermi level the density of states, per eV and atom and averaged over about 0.1 eV, is highest (1.97) at +1.40 eV. Within 1.5 eV of the Fermi level it is lowest (0.10) at −1.00 eV."]}, "run_times": {"this_property": ["Our DFT code, r²SCAN single point with density of states (8 atoms, 384 k-points, 2,475-point k-mesh for the density of states): 64 s on 4 vCPUs (AMD EPYC)."]}}